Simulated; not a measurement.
{"formula": "RbAmO2", "space_group": "R-3m", "property": "relaxed structure and formation energy", "method": {"name": "r²SCAN", "program": "dft", "known_error": "On compounds of Pa to Cm in our tests, with or without rVV10, it missed over 50 measured formation enthalpies by 0.07 to 0.08 eV per atom and 147 volumes by 2.2% on average."}, "notes": ["DFT took every step of the relaxation. No distortion of lower symmetry was looked for, except any that an order of spins or orbitals brings, so the crystal may be unstable against one.", "The values with spin–orbit coupling rest on a further run, with no atom moved and the spins started along c. All the others leave it out. With Pa to Cm we haven't tested the coupling's effect on the formation energy against measurement, and it can differ much between functionals and between programs.", "The hull is built from a list of measured and predicted phases of these elements, in the same method. Most of those were relaxed by a learned potential and then loosely by DFT, which in a few left the potential's cell as it was.", "In our tests the cohesive energies of Th to Cm missed by up to 1 eV per atom.", "The density takes Am's mass number as 243.", "The formation energy is relative to bcc Rb, distorted double hcp Am (antiferromagnetic in r²SCAN, unlike the real metal) and O₂ molecules.", "Nearly all the compounds of Am from which the hull is built are copies of like elements' compounds, so a missing competing phase is likelier than usual.", "A partly filled 5f shell has several states in r²SCAN, and a calculation can end in one that is up to 0.1 eV per atom above the lowest, with another gap and another ranking of the magnetic orders. In our tests against measurement, r²SCAN bound trivalent americium too weakly, by about 0.8 eV for each Am atom, and tetravalent by 0.4. So it can make americium divalent where it really isn't.", "The moments on americium are the spins alone, without the orbital moment. In trivalent americium, the usual kind, the orbital moment cancels the spin, so americium may really have no moment.", "Americium has no stable isotope, so this crystal is radioactive.", "r²SCAN can choose the wrong magnetic order, or give one to a crystal that really has none."], "caution": "Some of these results are doubtful; see the notes after them.", "values": {"formation_energy_eV_per_atom": -2.542, "energy_above_hull_meV_per_atom": 0, "cohesive_energy_eV_per_atom": 4.72, "band_gap_eV": 0.07, "gap_is_direct": false, "least_direct_gap_eV": 0.55, "density_g_per_cm3": 8.12, "volume_Å3_per_atom": 18.44, "magnetic_order": "ferromagnetic", "kind_of_order_is_decided_in_this_method": false, "net_moment_μB_per_formula_unit": 6.0, "formation_energy_with_spin_orbit_eV_per_atom": -2.59, "band_gap_with_spin_orbit_eV": 0.0, "dimensions_of_bonding": 3, "is_polar": false, "nearest_neighbours_Å": {"Am–O": 2.39, "Rb–O": 2.96}, "neighbours": {"Rb": "6 O at 2.96 Å [RbO₆ octahedron, angles 76 to 104°]", "Am": "6 O at 2.39 Å [AmO₆ octahedron, angles 81 to 99°]", "O": "3 Am at 2.39 Å and 3 Rb at 2.96 Å"}, "shortest_distances_of_other_pairs_Å": {"Rb–Rb": 3.63, "Am–Am": 3.63, "Rb–Am": 3.85}, "lowest_mixture_of_other_formulas": [{"formula": "Rb2Am3O6", "space_group": "C2/m", "share_of_atoms": 0.917, "formation_energy_eV_per_atom": -2.704, "structure_is_by_analogy": true}, {"formula": "Rb", "share_of_atoms": 0.083}], "energy_above_that_mixture_meV_per_atom": -63}, "structure": {"cell": {"a": 3.631, "c": 19.381}, "sites": [["Rb", "3a", 0, 0, 0], ["Am", "3b", 0, 0, 0.5], ["O", "6c", 0, 0, 0.2258]], "relaxed_in": "r²SCAN", "before_relaxation": {"source": "a guess, made by putting other elements into another crystal's structure, with its cell estimated from like compounds, by learned potentials and a fit to DFT's volumes", "space_group": "R-3m", "cell": {"a": 3.603, "c": 19.707}, "sites": [["Rb", "3a", 0, 0, 0], ["Am", "3b", 0, 0, 0.5], ["O", "6c", 0, 0, 0.2263]]}}, "notes_on_the_results": {"notes": ["Through its 6 O, Am shares edges with 6 Am. That count leaves out Rb.", "Another structure of this formula, one built by analogy with a form of CsSmO₂, in space group P6_3/mmc, is level with the crystal, and has nearly the same volume.", "The relaxed crystal is itself among the listed phases, one built by analogy with a form of RbSmO₂.", "The magnetic order is undecided, since the lowest states are too close to rank with confidence.", "The band gap is indirect, from Γ to a point near k = (0.33, 0.33, 0.44). Both edges of the gap belong to the majority spin. The least direct gap within one spin lies at the zone-boundary point k = (0, 0, 1.5). r²SCAN puts the filled 5f levels of americium too high and the empty ones too low, so the real gap may be much wider than r²SCAN's, as it was by 1.5 to 2 eV in our tests of three dioxides. Here k is in the reciprocal axes of the conventional cell.", "With spin–orbit coupling it has no gap, as the valence and conduction bands, of both spins together, overlap by at least 0.17 eV."]}, "run_times": {"relaxation_and_ground_state": ["r²SCAN single point, 5 runs (spin-polarised): from 6 s (4 atoms, 196 k-points) to 46 s (8 atoms, 128 k-points, light settings) on 4 vCPUs, summing to 1.8 min.", "r²SCAN single point, 5 runs (spin-polarised): from 8 s (16 atoms, 64 k-points, light settings) to 1.7 min (16 atoms, 800 k-points) on 16 vCPUs, summing to 2.7 min.", "r²SCAN relaxation (4 atoms, 500 k-points, spin-polarised, 5 steps): 40 s on 4 vCPUs (AMD EPYC).", "r²SCAN relaxation, 2 runs (4 atoms, spin-polarised, 4 steps): 50 s (2,916 k-points) and 51 s (3,200 k-points) on 16 vCPUs (AMD EPYC).", "r²SCAN single point with band energies, 2 runs (4 atoms, 3,200 k-points, spin-polarised): 16 s (bands at 301 k-points) and 17 s (bands at 28 k-points) on 16 vCPUs (AMD EPYC).", "r²SCAN single point with band energies (4 atoms, 392 k-points, bands at 15 k-points, spin-polarised): 22 s on 4 vCPUs (Intel Xeon).", "r²SCAN+SOC single point with band energies (4 atoms, 392 k-points, bands at 15 k-points): 86 s on 4 vCPUs (Intel Xeon).", "Together these used 97 vCPU-minutes."]}}